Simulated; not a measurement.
{"formula": "PdCl2", "space_group": "P2_1/c", "property": "electronic permittivity and Born charges", "method": {"name": "HSE06 perturbation theory, with the ions held, on the structure from r²SCAN+rVV10", "program": "dft", "known_error": "In our tests of HSE06 on 19 crystals without moments, the electronic permittivity was typically 2% from the measured one, and at worst 35% too low."}, "notes": ["The indices and the reflectance, at normal incidence, hold well below the gap and above the vibrations, and the polarisability is by Clausius and Mossotti's relation. A single permittivity is a mean over directions, and the single index and the reflectance follow from the mean electronic permittivity. The principal indices are listed lowest first, and the birefringence is their spread.", "Tensors have x along a and y in the plane of a and b, and a Born tensor is that of the atom at its site's listed position, with a row for each direction of the field.", "The structure's stability wasn't tested in HSE06."], "caution": "Some of these results are doubtful; see the notes after them.", "values": {"electronic_permittivity": 4.86, "refractive_index": 2.2, "principal_refractive_indices": [1.931, 2.063, 2.567], "birefringence": 0.636, "reflectance_below_the_gap": 0.141, "electronic_polarisability_Å3_per_formula_unit": 8.73, "electronic_permittivity_tensor": [[4.01, 0, -0.84], [0, 4.26, 0], [-0.84, 0, 6.31]], "born_charges_e": [{"site": "Pd", "mean": 1.23, "tensor": [[0.75, 0.44, -0.39], [0.68, 1.09, 0.28], [-0.37, 0.16, 1.86]]}, {"site": "Cl", "mean": -0.62, "tensor": [[-0.38, -0.16, 0.19], [-0.14, -0.55, 0.61], [0.19, 0.61, -0.93]]}]}, "measured": ["Measured: refractive index 2.04 (monoclinic, at 589 nm, middle principal value).", "Measured: refractive index 1.75 (monoclinic, at 589 nm, least principal value)."], "structure": {"cell": {"a": 5.518, "b": 3.83, "c": 6.456, "beta": 107.63}, "sites": [["Pd", "2a", 0, 0, 0], ["Cl", "4e", 0.2575, 0.243, 0.8145]], "relaxed_in": "r²SCAN+rVV10", "starting_structure": "a calculated one from the Materials Project"}, "ground_state": {"method": "r²SCAN+rVV10", "program": "dft", "energy_above_hull_meV_per_atom": 0, "magnetic_order": "none"}, "notes_on_the_results": {"notes": ["Light that passes straight through the layers has indices of 2.063 and 2.567, which differ by 0.503.", "Where the gap without exact exchange is narrow or closed, as it is here, HSE06's electronic permittivity can be far off.", "The remaining notes are on the crystal's structure and ground state.", "In our tests on compounds of Rh, Ir, Pd, Pt or Au with oxygen or a halogen, so narrow a gap in r²SCAN+rVV10 was typically 45 to 65% narrower than HSE06's, which may itself be too wide."]}, "run_times": {"this_property": ["HSE06 single point (6 atoms, 60 k-points): 9 s on 16 vCPUs (AMD EPYC).", "HSE06 DFPT permittivity and Born charges with their ground state (6 atoms, 60 k-points, further k-points of its own for the field's response): 45 s on 16 vCPUs (AMD EPYC).", "Together these used 14 vCPU-minutes."]}}